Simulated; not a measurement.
{"formula": "Ni6Rh2Pt", "space_group": "C2/m", "property": "relaxed structure and formation energy", "method": {"name": "r²SCAN", "program": "dft", "known_error": "On magnetic metals in our tests, it missed measured formation enthalpies by 0.08 eV per atom and volumes by 2% on average. Its competing phases and elements may have used any of our builds. Put on one zero, their energies agreed within 0.13 meV per atom in nine of ten, but about one magnetic run in fifty ended in another state."}, "notes": ["A learned potential took the relaxation's first steps, and DFT finished it. No distortion of lower symmetry was looked for, except any that an order of spins or orbitals brings, so the crystal may be unstable against one.", "The values with spin–orbit coupling rest on a further run, with no atom moved and the spins started along c. All the others leave it out.", "The hull is built from a list of measured and predicted phases of these elements, in the same method. Most of those were relaxed by a learned potential and then loosely by DFT, which in a few left the potential's cell as it was.", "In our tests the cohesive energies of 22 transition metals missed by 0.4 eV per atom on average, and a compound carries its elements' errors in proportion.", "The states at the Fermi level are averaged over about 0.1 eV.", "A label such as Ni1 counts that element's sites, in the structure's order.", "The formation energy is relative to ferromagnetic fcc Ni, fcc Rh and fcc Pt.", "Our list of phases has no other structure of this formula, so none was compared.", "The magnetic orders were compared without spin–orbit coupling, which is strong on Rh, and can change which is lowest.", "r²SCAN can give a metal moments that are too large, or that the real one lacks, and can choose the wrong order."], "values": {"formation_energy_eV_per_atom": -0.021, "energy_above_hull_meV_per_atom": 20, "cohesive_energy_eV_per_atom": 4.96, "band_gap_eV": 0.0, "states_at_fermi_level_per_eV_per_atom": 1.09, "unenhanced_sommerfeld_coefficient_mJ_per_K2_per_mol_of_atoms": 2.58, "density_g_per_cm3": 11.58, "volume_Å3_per_atom": 12.0, "magnetic_order": "ferromagnetic", "kind_of_order_is_decided_in_this_method": true, "net_moment_μB_per_formula_unit": 7.28, "formation_energy_with_spin_orbit_eV_per_atom": -0.021, "band_gap_with_spin_orbit_eV": 0.0, "states_at_fermi_level_with_spin_orbit_per_eV_per_atom": 1.09, "dimensions_of_bonding": 3, "is_polar": false, "nearest_neighbours_Å": {"Ni–Ni": 2.45, "Ni–Rh": 2.47, "Ni–Pt": 2.57}, "neighbours": {"Ni1": "8 Ni at 2.45 to 2.59 Å, 3 Rh (1 at 2.51 and 2 at 2.58 Å) and 1 Pt at 2.62 Å [cuboctahedron]", "Ni2": "5 Ni (1 at 2.53, 2 at 2.59 and 2 at 2.65 Å), 4 Rh (2 at 2.55, 1 at 2.62 and 1 at 2.68 Å) and 3 Pt (2 at 2.57 and 1 at 2.58 Å) [cuboctahedron]", "Ni3": "3 Rh (1 at 2.47 and 2 at 2.54 Å) and 9 Ni at 2.48 to 2.59 Å [cuboctahedron]", "Rh": "10 Ni at 2.47 to 2.68 Å and 2 Pt at 2.66 Å [cuboctahedron]", "Pt": "8 Ni (4 at 2.57, 2 at 2.58 and 2 at 2.62 Å) and 4 Rh at 2.66 Å [cuboctahedron]"}, "shortest_distances_of_other_pairs_Å": {"Rh–Rh": 3.66, "Pt–Pt": 3.66}, "lowest_mixture_of_other_formulas": [{"formula": "Ni3Pt", "space_group": "Pm-3m", "share_of_atoms": 0.444, "formation_energy_eV_per_atom": -0.09, "structure_is_from": "the Materials Project"}, {"formula": "Ni4Rh", "space_group": "I4/m", "share_of_atoms": 0.417, "formation_energy_eV_per_atom": -0.002, "structure_is_from": "Alexandria"}, {"formula": "Rh", "share_of_atoms": 0.139}], "energy_above_that_mixture_meV_per_atom": 20}, "structure": {"cell": {"a": 8.052, "b": 3.66, "c": 7.684, "beta": 107.53}, "sites": [["Ni", "4i", 0.0038, 0, 0.3416], ["Ni", "4i", 0.3361, 0, 0.1177], ["Ni", "4i", 0.3384, 0, 0.4482], ["Rh", "4i", 0.3234, 0, 0.7647], ["Pt", "2a", 0, 0, 0]], "relaxed_in": "r²SCAN", "before_relaxation": {"source": "a calculated one from the Alexandria database", "space_group": "C2/m", "cell": {"a": 8.15, "b": 3.69, "c": 7.77, "beta": 107.77}, "sites": [["Ni", "4i", 0.0045, 0, 0.3419], ["Ni", "4i", 0.3365, 0, 0.118], ["Ni", "4i", 0.3384, 0, 0.4476], ["Rh", "4i", 0.3241, 0, 0.7659], ["Pt", "2a", 0, 0, 0]]}}, "run_times": {"relaxation_and_ground_state": ["The learned potential PET-OMat, first guess at the structure, which DFT may not use (9 atoms): 11 s on 4 vCPUs (AMD EPYC).", "r²SCAN single point, 23 runs (9 atoms): from 14 s (80 k-points, spin-polarised) to 69 s (300 k-points, spin-polarised, light settings) on 4 vCPUs (AMD EPYC), summing to 13 min.", "r²SCAN single point, 28 runs (spin-polarised): from 8 s (18 atoms, 150 k-points, light settings) to 43 s (18 atoms, 160 k-points, light settings) on 16 vCPUs (AMD EPYC), summing to 9.4 min.", "r²SCAN relaxation, 3 runs (spin-polarised, 5 steps): from 23 s (9 atoms, 384 k-points) to 61 s (18 atoms, 192 k-points) on 16 vCPUs (AMD EPYC), summing to 1.9 min.", "r²SCAN single point with band energies, 2 runs (9 atoms, 960 k-points, bands at 273 k-points, spin-polarised): 29 to 30 s each on 16 vCPUs (AMD EPYC).", "r²SCAN single point with density of states (9 atoms, 192 k-points, 1,536-point k-mesh for the density of states, spin-polarised): 25 s on 16 vCPUs (AMD EPYC).", "r²SCAN+SOC single point with density of states (9 atoms, 192 k-points, 1,536-point k-mesh for the density of states): 73 s on 16 vCPUs (AMD EPYC).", "Together these used 4.6 vCPU-hours."]}}